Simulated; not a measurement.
{"formula": "Sr3(BO3)2", "space_group": "R-3c", "property": "electric field gradients and quadrupole couplings", "method": {"name": "r²SCAN", "program": "dft", "known_error": "In our tests on 74 crystals, 83 quadrupole couplings of various elements lay typically 10% from the measured ones, and within 25% four times in five, though small ones can be far off."}, "notes": ["The gradients are for atoms at rest. Vzz is the tensor's principal value of largest size. A coupling is the size of eQVzz/h, for the isotope's tabulated quadrupole moment Q (Stone, IAEA, INDC(NDS)-0833, 2021).", "The remaining notes are on the crystal's structure and ground state.", "The gap in r²SCAN is typically 20 to 30% too narrow, by our tests."], "caution": "Some of these results are doubtful; see the notes after them.", "values": {"sites": {"Sr": {"Vzz_1e21_V_per_m2": 8.82, "asymmetry": 0.02, "isotope": "87Sr", "quadrupole_coupling_size_MHz": 65.1, "highest_NQR_line_MHz": 10.8}, "B": {"Vzz_1e21_V_per_m2": 2.68, "asymmetry": 0.0, "Vzz_axis": "along c", "isotope": "11B", "quadrupole_coupling_size_MHz": 2.63, "highest_NQR_line_MHz": 1.32}, "O": {"Vzz_1e21_V_per_m2": -5.4, "asymmetry": 0.88, "isotope": "17O", "quadrupole_coupling_size_MHz": 3.34, "highest_NQR_line_MHz": 0.901}}}, "structure": {"cell": {"a": 9.055, "c": 12.534}, "sites": [["Sr", "18e", 0.3547, 0, 0.25], ["B", "12c", 0, 0, 0.1156], ["O", "36f", 0.01, 0.1581, 0.3857]], "relaxed_in": "r²SCAN", "starting_structure": "a measured one from the Crystallography Open Database"}, "ground_state": {"method": "r²SCAN", "program": "dft", "energy_above_hull_meV_per_atom": 0, "magnetic_order": "none"}, "notes_on_the_results": {"notes": ["By Löwdin's projections, B's p orbital along the axis of Vzz holds 0.53 electrons, and the two across it 0.65 each on average. These counts move charge from anions to cations, so they compare only between sites with like neighbours, and to about 0.03 electron. So small an imbalance says little about the gradient.", "Where the asymmetry is near 1, Vzz's sign and axis say little."]}, "run_times": {"this_property": ["r²SCAN single point with electric field gradients (22 atoms, 128 k-points): 6 s on 4 vCPUs (AMD EPYC).", "r²SCAN single point (22 atoms, 128 k-points): 9 s on 4 vCPUs (AMD EPYC).", "Together these used 60 vCPU-seconds."]}}